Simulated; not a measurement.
{"formula": "AuSe", "space_group": "C2/m", "property": "relaxed structure and ground state", "method": {"name": "vdW-DF3-opt2", "program": "VASP 6.6.1", "in_general": "The crystal is relaxed with density functional theory in VASP, a plane-wave PAW code, using vdW-DF3-opt2, a nonlocal van der Waals functional, with spin. DFT starts from a learned potential's guess (PET-MAD or PET-OMat) where that lies near the starting structure, and from the starting structure too where the guess goes far. A few collinear magnetic orders are tried wherever a moment survives, and the relaxation keeps the starting symmetry unless such an order lowers it. All this is at 0 K, for perfectly ordered crystals, without zero-point energy, spin–orbit coupling or a Hubbard U. VASP gives the energies, forces and stresses, and our own optimiser moves the atoms and the cell, with the stress corrected for the finite cutoff.", "caveats": ["Another known form has the same space group, so a measurement may be of that."]}, "structure": {"cell": {"a": 7.975, "b": 3.751, "c": 6.462, "beta": 108.14}, "sites": [["Au", "2a", 0, 0, 0], ["Au", "2d", 0, 0.5, 0.5], ["Se", "4i", 0.1685, 0, 0.7384]], "relaxed_in": "vdW-DF3-opt2", "starting_structure": "a measured one from the Crystallography Open Database", "before_relaxation": {"space_group": "C2/m", "cell": {"a": 8.355, "b": 3.663, "c": 6.262, "beta": 106.03}, "sites": [["Au", "2a", 0, 0, 0], ["Au", "2d", 0, 0.5, 0.5], ["Se", "4i", 0.162, 0, 0.732]]}}, "values": {"volume_Å3_per_atom": 22.96, "density_g_per_cm3": 9.98, "formation_energy_eV_per_atom": -0.056, "band_gap_eV": 0.0, "magnetic_order": "none"}, "measured": ["Measured at an unlisted temperature: a = 8.355 Å, b = 3.663 Å, c = 6.262 Å and β = 106.03° (Rabenau and Schulz, Journal of the Less Common Metals, 1976; COD 1510294). The relaxed volume is 0.3% smaller. In the measured cell, the relaxed fractional coordinates put every atom within 0.06 Å of its measured place."], "notes_on_the_results": {"notes": ["Relaxed AuSe: space group C2/m, 4 atoms in the primitive cell, 22.96 Å³ per atom, 9.98 g/cm³", "Neighbours: Au1 has 6 Se (2 at 2.47 and 4 at 3.25 Å, the nearest two 180° apart). Au2 has 6 Se (4 at 2.53 and 2 at 3.45 Å) [AuSe₄ square, angles 84 to 96°]. Se has 6 Au (3 at 2.47 to 2.53 and 3 at 3.25 to 3.45 Å). The shortest Au–Au distance is 3.74 Å.", "The strongest bonds, judged by their lengths, form layers, but the longer bonds between those, of which the shortest is Au–Se at 3.25 Å, add up to enough for the network to count as three-dimensional. They wouldn't if all were about 0.1 Å longer, so calling it three-dimensional says little about how firmly the layers hold.", "Formation energy: −0.056 eV per atom, from fcc Au (space group Fm-3m) and trigonal Se (space group P3_121).", "Magnetism: no moments. No lower state came from starting with parallel spins.", "Band gap (vdW-DF3-opt2): none, as the valence and conduction bands overlap, by at least 0.59 eV. The density of states at the Fermi level, averaged over about 0.1 eV, is 0.13 per eV per atom."]}, "run_times": {"this_calculation": ["VASP, vdW-DF3-opt2 single point, 3 runs (4 atoms, light settings): from 33 s (50 k-points, spin-polarised) to 62 s (240 k-points, spin-polarised) on 16 vCPUs, summing to 2.2 min.", "The learned potential PET-OMat, finite-difference Hessian to precondition DFT's relaxation, 3 runs (4 atoms): 8 to 12 s each on 4 vCPUs, summing to 30 s.", "VASP, vdW-DF3-opt2 relaxation, 3 runs (4 atoms): from 2.2 min (98 k-points, 6 steps) to 5.2 min (1,176 k-points, 3 steps) on 16 vCPUs (Intel Xeon), summing to 9.8 min.", "VASP, vdW-DF3-opt2 single point with band energies (4 atoms, 576 k-points, bands at 1,559 k-points): 4.6 min on 16 vCPUs (Intel Xeon).", "Together these used 4.4 vCPU-hours."]}}